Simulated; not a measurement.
{"formula": "RhTe2S6", "space_group": "C2/m", "property": "orbital make-up of the electronic states", "method": {"name": "r²SCAN+rVV10, with Löwdin's projections of the states", "program": "our DFT code", "known_error": "In our tests on 61 crystals, our DFT code and VASP agreed within 0.05 eV on a centre and 1 point on a share nine times in ten, but another choice of orbitals often changes a share by 10 to 60% of itself, and typically moves a centre by 0.1 eV, or by 0.3 for an early metal's d and 0.7 for a metal's p."}, "notes": ["Our DFT code projects the states on free atoms' orbitals, made orthogonal by Löwdin's method, and our own script averages over energy, so counts and shares are approximate.", "A shell's centre is the mean energy of the middle 80% of its filled states, over all its element's atoms, and its marks are the means around their 10% and 90% points. Its count includes its share of the bonds, so a formally empty shell has one too.", "Energies are from the Fermi level, and states are counted down to −12 eV, or −17 for Te 5s, Te 5p and S 3p. A shell may have gaps between its marks, so its centre is a mean and needn't be a level. Weight in a distant band can pull a mark far out, and the centre too.", "Densities of states are of both spins, and are converged to about 5%, except beside narrow peaks and in dips. Those at the Fermi level are averaged over about 0.1 eV, so beside a steep edge they take in its tail.", "The rest of the states lies in shells that aren't named, such as most elements' outer s, or in no orbital, as between the atoms. Most metals' empty p shells aren't projected on, so their neighbours' counts and shares take in part of that weight.", "These states are calculated without spin–orbit coupling, which would split Te 5p."], "values": {"filled_shells": {"Rh 4d": {"electrons_per_atom": 7.8, "centre_eV": -2.97, "lower_mark_eV": -5.5, "upper_mark_eV": -0.9}, "Te 5s": {"electrons_per_atom": 1.9, "centre_eV": -11.96, "lower_mark_eV": -15.8, "upper_mark_eV": -4.0}, "Te 5p": {"electrons_per_atom": 3.1, "centre_eV": null, "lower_mark_eV": null, "upper_mark_eV": -2.3}, "S 3p": {"electrons_per_atom": 4.4, "centre_eV": -3.15, "lower_mark_eV": -6.2, "upper_mark_eV": -0.9}}, "states_at_the_fermi_level_per_eV_per_atom": 0.16, "mean_states_per_eV_per_atom_in_ranges_from_the_fermi_level": {"−1.5 to 0 eV": 0.6, "−0.3 to 0 eV": 0.18, "0 to 0.3 eV": 0.25, "0 to 1.5 eV": 0.12}, "shares_at_the_fermi_level_percent": {"S 3p": 70, "Rh 4d": 13, "Te 5s": 11, "Te 5p": 4, "the rest": 2}, "states_at_the_fermi_level_per_eV_per_atom_of_its_element": {"Rh 4d": 0.18, "Te 5s": 0.08, "Te 5p": 0.03, "S 3p": 0.17}}, "structure": {"cell": {"a": 11.775, "b": 3.591, "c": 10.593, "beta": 114.55}, "sites": [["Rh", "2a", 0, 0, 0], ["Te", "4i", 0.34, 0, 0.6777], ["S", "4i", 0.0175, 0, 0.7866], ["S", "4i", 0.3313, 0, 0.3835], ["S", "4i", 0.3536, 0, 0.9186]], "relaxed_in": "r²SCAN+rVV10", "starting_structure": "a calculated one from the Alexandria database"}, "ground_state": {"method": "r²SCAN+rVV10", "program": "our DFT code", "energy_above_hull_meV_per_atom": 91, "magnetic_order": "none"}, "notes_on_the_results": {"notes": ["Part of Te 5p lies far down, among the s bands, which pull its lower mark down to −13.1 eV, and can pull its centre too, which comes out at −5.77 eV, so neither is given as a value.", "Within 1.5 eV of the Fermi level the density of states, per eV and atom and averaged over about 0.1 eV, is highest (0.88) at the lower end of that range. Unaveraged, it is under 0.002, as in a gap or a very light band, from about +0.47 to +1.17 eV."]}, "run_times": {"this_property": ["Our DFT code, r²SCAN+rVV10 single point with density of states (9 atoms, 11×11×11 k-mesh, 20×20×20 k-mesh for the density of states): 1.8 min on 16 vCPUs (AMD EPYC)."]}}